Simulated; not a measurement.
{"formula": "La3MoO6", "space_group": "R-3", "property": "electric field gradients and quadrupole couplings", "method": {"name": "r²SCAN+U (U = 2.7 eV on Mo)", "program": "dft", "known_error": "In our tests on 74 crystals, none a known magnet or with a U, 83 quadrupole couplings lay typically 10% from the measured ones, but small ones can be far off, and in four salts with nearly degenerate d orbitals Fe's Mössbauer splittings were mostly 1.6 to 3 times too large."}, "notes": ["The gradients are for atoms at rest. Vzz is the tensor's principal value of largest size. A coupling is the size of eQVzz/h, for the isotope's tabulated quadrupole moment Q (Stone, IAEA, INDC(NDS)-0833, 2021). A site's number counts its element's sites in the structure's order.", "The gradients are those of the magnetic state, whose order, uneven filling of the orbitals or slight distortion can give a site a gradient or an asymmetry that the structure's symmetry forbids. Where it makes a site's atoms differ, the largest is given. An NQR line leaves out the hyperfine field of that order, which would split it.", "The remaining notes are on the crystal's structure and ground state.", "The gap in r²SCAN+U may be too narrow, but a U on Mo or W can also open a gap in a crystal that is really a metal.", "r²SCAN+U can choose the wrong magnetic order, or give one to a crystal that really has none."], "caution": "The crystal's structure or ground state is in some doubt; see the notes after the results.", "structure": {"cell": {"a": 10.1, "c": 11.221}, "sites": [["La", "18f", 0.0417, 0.2668, 0.2], ["Mo", "3a", 0, 0, 0], ["Mo", "3b", 0, 0, 0.5], ["O", "18f", 0.0279, 0.1851, 0.888], ["O", "18f", 0.0325, 0.2049, 0.405]], "relaxed_in": "r²SCAN+U (U = 2.7 eV on Mo)", "starting_structure": "a calculated one from the Alexandria database"}, "values": {"sites": {"La": {"Vzz_1e21_V_per_m2": -10.8, "asymmetry": 0.53, "Vzz_axis": "at right angles to c", "isotope": "139La", "quadrupole_coupling_size_MHz": 53.7, "highest_NQR_line_MHz": 11.2}, "Mo1": {"Vzz_1e21_V_per_m2": -0.64, "asymmetry": 0.05, "isotope": "95Mo", "quadrupole_coupling_size_MHz": 0.34, "highest_NQR_line_MHz": 0.102}, "Mo2": {"Vzz_1e21_V_per_m2": 2.76, "asymmetry": 0.01, "isotope": "95Mo", "quadrupole_coupling_size_MHz": 1.47, "highest_NQR_line_MHz": 0.44}, "O1": {"Vzz_1e21_V_per_m2": 3.11, "asymmetry": 0.34, "isotope": "17O", "quadrupole_coupling_size_MHz": 1.93, "highest_NQR_line_MHz": 0.565}, "O2": {"Vzz_1e21_V_per_m2": 3.63, "asymmetry": 0.1, "isotope": "17O", "quadrupole_coupling_size_MHz": 2.25, "highest_NQR_line_MHz": 0.673}}}, "ground_state": {"method": "r²SCAN+U", "program": "dft", "energy_above_hull_meV_per_atom": 45, "magnetic_order": "antiferromagnetic", "kind_of_order_is_decided_in_this_method": false}, "notes_on_the_results": {"notes": ["The remaining notes are on the crystal's structure and ground state.", "The magnetic order is undecided, since the lowest states are too close to rank with confidence."]}, "run_times": {"this_property": ["r²SCAN+U single point with electric field gradients (40 atoms, 64 k-points, spin-polarised): 2.4 min on 16 vCPUs (Intel Xeon)."]}}